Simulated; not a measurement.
{"formula": "C22H27Cl2NPb", "space_group": "C2", "property": "Bader charges", "method": {"name": "r²SCAN+rVV10, with Bader's analysis of the density", "program": "our DFT code", "known_error": "In our tests on over 100 crystals, our DFT code's and VASP's mean charges of an element differed by 0.01 e in the median, and by about 0.3 e at most, in perchlorates, where our DFT code's match a calculation with all the electrons."}, "notes": ["Sites are numbered by element in the order of the structure's list, and are given only where an element's atoms differ by 0.05 e or more.", "A Bader charge is not an oxidation state: in a salt it's usually smaller, and in an alloy it also counts how the atoms share the space.", "Our own script averages the atoms' charges, and gives any maximum of the density on a bond between two like atoms of a non-metal or metalloid to those atoms.", "The values leave out spin–orbit coupling.", "The remaining notes are on the crystal's structure and ground state.", "Without spin–orbit coupling, the gap in r²SCAN+rVV10 of a halide of Tl or Pb is typically about 10% too narrow."], "structure": {"cell": {"a": 14.528, "b": 9.571, "c": 10.268, "beta": 132.03}, "sites": [["N", "2a", 0, 0.0035, 0], ["H", "2b", 0, 0.0463, 0.5], ["H", "4c", -0.0007, 0.157, 0.1469], ["H", "4c", 0.0363, 0.4642, 0.8461], ["H", "4c", 0.0427, 0.8496, 0.901], ["H", "4c", 0.1136, 0.0229, 0.2728], ["H", "4c", 0.1336, 0.1573, 0.1725], ["H", "4c", 0.1235, 0.5422, 0.1411], ["H", "4c", 0.1383, 0.8481, 0.1342], ["H", "4c", 0.1399, 0.2742, 0.8212], ["H", "4c", 0.1575, 0.4336, 0.5206], ["H", "4c", 0.1619, 0.1774, 0.5305], ["H", "4c", 0.1588, 0.9814, 0.0331], ["H", "4c", 0.1702, 0.6647, 0.9125], ["H", "4c", 0.1916, 0.9274, 0.5939], ["Pb", "2b", 0, 0.6836, 0.5], ["C", "2b", 0, 0.1595, 0.5], ["C", "2b", 0, 0.4507, 0.5], ["C", "4c", 0.0666, 0.0922, 0.1601], ["C", "4c", 0.0892, 0.3778, 0.5137], ["C", "4c", 0.0901, 0.2322, 0.5158], ["C", "4c", 0.0921, 0.9136, 0.0184], ["C", "4c", 0.1193, 0.4154, 0.9633], ["C", "4c", 0.1674, 0.7904, 0.7357], ["C", "4c", 0.1679, 0.4593, 0.1281], ["C", "4c", 0.1774, 0.3087, 0.9493], ["C", "4c", 0.2157, 0.7463, 0.9002], ["C", "4c", 0.2262, 0.8959, 0.7214], ["Cl", "4c", 0.1097, 0.6932, 0.3632]], "relaxed_in": "r²SCAN+rVV10", "starting_structure": "a measured one from the Crystallography Open Database"}, "values": {"mean_charges_e": {"N": -1.06, "H": 0.07, "Pb": 1.35, "C": -0.04, "Cl": -0.73}, "charges_of_unlike_sites_e": {"H1": 0.04, "H2": 0.08, "H3": 0.08, "H4": 0.11, "H5": 0.07, "H6": 0.09, "H7": 0.07, "H8": 0.08, "H9": 0.07, "H10": 0.07, "H11": 0.07, "H12": 0.07, "H13": 0.06, "H14": 0.06, "C1": -0.06, "C2": -0.31, "C3": 0.24, "C4": -0.04, "C5": -0.06, "C6": 0.22, "C7": -0.06, "C8": -0.3, "C9": -0.05, "C10": -0.07, "C11": -0.05, "C12": -0.03}, "mean_basin_volumes_Å3": {"N": 7.3, "H": 6.4, "Pb": 21.2, "C": 11.3, "Cl": 34.3}}, "ground_state": {"method": "r²SCAN+rVV10", "program": "our DFT code", "energy_above_hull_meV_per_atom": 192, "magnetic_order": "none"}, "run_times": {"this_property": ["Our DFT code, r²SCAN+rVV10 single point with Bader charges (53 atoms, 72 k-points): 34 s on 16 vCPUs (AMD EPYC)."]}}